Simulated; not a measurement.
{"formula": "Rb3TlF6", "space_group": "I4/mmm", "property": "band gap under pressure", "method": {"name": "r²SCAN, from cells of slightly less and more volume with the shape and atoms relaxed, at 0 K", "program": "dft", "known_error": "In our tests of r²SCAN on nine mostly stiff crystals without moments, the gap's dE/d ln V was on average 1.0 eV from the measured one and its dE/dP 7 meV per GPa, though a soft crystal's error per GPa can be many times that."}, "notes": ["The slopes leave out spin–orbit coupling, which can change them.", "The remaining notes are on the crystal's structure and ground state.", "A real form can lie above another if it is made at high pressure or temperature. DFT can also misrank two forms, as r²SCAN puts rutile above anatase, and hcp Co above bcc.", "The gap of a halide in r²SCAN is typically 25 to 35% too narrow, by our tests."], "caution": "Some of these results are doubtful; see the notes after them.", "structure": {"cell": {"a": 6.819, "c": 9.742}, "sites": [["Rb", "2a", 0, 0, 0], ["Rb", "4d", 0, 0.5, 0.25], ["Tl", "2b", 0, 0, 0.5], ["F", "4e", 0, 0, 0.269], ["F", "8j", 0.1876, 0.5, 0]], "relaxed_in": "r²SCAN", "starting_structure": "a calculated one from the Materials Project"}, "values": {"gap_slope_with_pressure_meV_per_GPa": -88.3, "gap_slope_with_log_volume_eV": 1.99, "least_direct_gap_slope_with_log_volume_eV": -1.07, "hydrostatic_bulk_modulus_GPa": 22.5}, "ground_state": {"method": "r²SCAN", "program": "dft", "energy_above_hull_meV_per_atom": 103, "band_gap_eV": 3.73, "band_gap_with_spin_orbit_eV": 3.71, "magnetic_order": "none"}, "notes_on_the_results": {"notes": ["With 2% less and more volume (steps of 0.02 in ln V), and the shape and atoms relaxed, the pressure changes by +0.49 and −0.41 GPa, which is a bulk modulus of 22.5 GPa. Each 1% of volume changes a by 0.50% and c by −0.01%.", "The r²SCAN gap changes by −41 meV when squeezed and by +39 meV when stretched, so dE/d ln V is 1.99 eV and dE/dP is −88.3 meV per GPa.", "The least direct gap changes by +21 meV when squeezed and by −21 meV when stretched, so its dE/d ln V is −1.07 eV and its dE/dP is 47.6 meV per GPa.", "A small strain leads to a lower energy, so the structure may be unstable, and these results are for it with its symmetry kept.", "The remaining notes are on the crystal's structure and ground state.", "The crystal lies 103 meV per atom above another structure of this formula, one built by analogy with a form of Rb₃TlCl₆, in space group P2_1/c."]}, "run_times": {"this_property": ["r²SCAN relaxation in a fixed cell, 5 runs (10 atoms, 200 k-points): from 6 s to 12 s (both of those: 1 step) on 16 vCPUs (AMD EPYC), summing to 42 s.", "r²SCAN single point with band energies, 3 runs (10 atoms, 75 k-points): from 8 s (bands at 26 k-points) to 9 s (bands at 34 k-points) on 4 vCPUs (AMD EPYC), summing to 25 s.", "Together these used 13 vCPU-minutes."]}}